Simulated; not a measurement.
{"formula": "ErBi2O4I", "space_group": "P4/mmm", "property": "electric field gradients and quadrupole couplings", "method": {"name": "r²SCAN", "program": "our DFT code", "known_error": "In our tests on 74 crystals, 83 quadrupole couplings of various elements lay typically 10% from the measured ones, and within 25% four times in five, though small ones can be far off."}, "notes": ["The gradients are for atoms at rest. Vzz is the tensor's principal value of largest size. A coupling is the size of eQVzz/h, for the isotope's tabulated quadrupole moment Q (Stone, IAEA, INDC(NDS)-0833, 2021, and for Bi arXiv:2503.19488). The gradients are calculated with harder PAW data than usual, which can change the gradients at elements other than Bi by about a tenth.", "Spin–orbit coupling is left out, which can move the gradients at and beside Bi and I. In our tests it moved some heavy elements' by next to nothing, and Bi's in Bi₂Se₃ by over half.", "Any hyperfine field from the 4f moments of Er is left out.", "The remaining notes are on the crystal's structure and ground state.", "Er is calculated as trivalent, with its 4f electrons held in the core, so their moment and levels are left out. Its PAW file is pslibrary's, regenerated with an added f projector that was set by agreement with VASP.", "The gap in r²SCAN is typically 20 to 30% too narrow, by our tests.", "With spin–orbit coupling a gap in r²SCAN is usually too narrow, so it needn't be nearer the real one than the gap without.", "The ground state's values with spin–orbit coupling are our DFT code's without it, plus the changes that VASP finds in r²SCAN, since our DFT code can't add it with our PAW files that hold 4f electrons in the core."], "caution": "Some of these results are doubtful; see the notes after them.", "structure": {"cell": {"a": 3.889, "c": 9.667}, "sites": [["Er", "1a", 0, 0, 0], ["Bi", "2h", 0.5, 0.5, 0.2532], ["O", "4i", 0, 0.5, 0.1394], ["I", "1b", 0, 0, 0.5]], "relaxed_in": "r²SCAN", "starting_structure": "a measured one from the Crystallography Open Database"}, "values": {"sites": {"Er": {"Vzz_1e21_V_per_m2": null}, "Bi": {"Vzz_1e21_V_per_m2": -21.7, "asymmetry": 0.0, "Vzz_axis": "along c", "isotope": "209Bi", "quadrupole_coupling_size_MHz": 222, "highest_NQR_line_MHz": 36.9}, "O": {"Vzz_1e21_V_per_m2": 6.32, "asymmetry": 0.82, "isotope": "17O", "quadrupole_coupling_size_MHz": 3.91, "highest_NQR_line_MHz": 1.07}, "I": {"Vzz_1e21_V_per_m2": 15.3, "asymmetry": 0.0, "isotope": "127I", "quadrupole_coupling_size_MHz": 254, "highest_NQR_line_MHz": 76.2}}}, "ground_state": {"method": "r²SCAN", "program": "our DFT code", "energy_above_hull_meV_per_atom": 0, "magnetic_order_without_4f_moments": "none"}, "notes_on_the_results": {"notes": ["In 10²¹ V/m², Vzz comes out as −1.71 (asymmetry 0.00) at Er. That isn't given as a value, since the 4f electrons are frozen as a round shell, which leaves out their own gradient.", "By Löwdin's projections, Bi's p orbital along the axis of Vzz holds 0.68 electrons, and the two across it 0.55 each on average. These counts move charge from anions to cations, so they compare only between sites with like neighbours, and to about 0.03 electron. In our tests an imbalance of under 0.2 electron followed the gradient poorly.", "Where the asymmetry is near 1, Vzz's sign and axis say little.", "The remaining notes are on the crystal's structure and ground state.", "The ground state's band edges weren't searched for again with spin–orbit coupling, so its gap with that may be too wide."]}, "run_times": {"this_property": ["Our DFT code, r²SCAN single point with electric field gradients (8 atoms, 256 k-points, 800 eV cutoff): 14 s on 4 vCPUs (AMD EPYC).", "Our DFT code, r²SCAN single point (8 atoms, 256 k-points): 10 s on 4 vCPUs (AMD EPYC).", "Together these used 96 vCPU-seconds."]}}